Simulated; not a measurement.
{"formula": "MgGa9Al2", "space_group": "P4/mmm", "property": "optical response and colour of a metal", "method": {"name": "r²SCAN", "program": "dft", "known_error": "In our tests on 21 metals, its reflectance near 633 nm missed the measured one by 4 percentage points in the median, but by 19 to 28 in copper, TiN and AuAl₂, and in an earlier test by 38 in VN."}, "notes": ["The spectrum is that of independent particles, without local fields or spin–orbit coupling. The free electrons' damping isn't calculated, but taken as 0.1 eV. The transitions between bands are smeared by 0.1 eV, and their lifetimes, which would smooth peaks and dips, are left out.", "A reflectance is a flat surface's at normal incidence, and the colour is that of its mirror reflection in daylight. They and ε are means over polarisations. The film is free-standing and has that mean ε, and the sunlight is AM1.5G. The sphere is far smaller than the wavelength, and a value for a range is a mean over photon energy.", "The lowest plasmon is taken as the first energy at which ε₁ rises through zero with an ε₂ under 2, or under 5 if that zero is sharp. The strongest peak of energy loss can lie far higher. Over 8 eV ε₁ often grazes zero, so the plasmon can be many eV wide, and another zero could have counted. Its energy hasn't been tested against measurement."], "values": {"unscreened_plasma_energy_of_free_electrons_eV": 9.97, "least_unscreened_plasma_energy_over_polarisations_eV": 9.35, "polarisation_of_plasmon_and_onset": "none, as they are those of the mean ε", "lowest_plasmon_eV": 13.99, "interband_onset_eV": null, "reflectance_percent": {"450 nm": 93, "550 nm": 93, "633 nm": 93, "650 nm": 93}, "permittivity_at_633_nm": {"ε1": -59, "ε2": 18}, "interband_ε2": {"0.5 eV": 215, "0.75 eV": 189, "1 eV": 108, "1.25 eV": 69, "1.5 eV": 36, "2 eV": 16, "3 eV": 4.9, "5 eV": 1.1}, "plasmonic_quality_−ε1/ε2_at_633_nm": 3.2, "colour_CIELAB": {"L*": 97, "a*": 0, "b*": 0, "C*": 0}, "sunlight_absorbed_by_an_opaque_piece_percent": 7, "daylight_through_a_10_nm_film_percent": 8, "width_of_hyperbolic_range_eV": 0.0, "absorption_of_a_small_sphere_in_water_um2_per_um3": {"400 to 700 nm": 2.0, "700 to 1350 nm": 0.53}, "mean_interband_ε2_from_800_to_2500_nm": 118}, "structure": {"cell": {"a": 4.152, "c": 12.13}, "sites": [["Mg", "1a", 0, 0, 0], ["Ga", "1c", 0.5, 0.5, 0], ["Ga", "2e", 0, 0.5, 0.5], ["Ga", "2h", 0.5, 0.5, 0.3352], ["Ga", "4i", 0, 0.5, 0.1716], ["Al", "2g", 0, 0, 0.3328]], "relaxed_in": "r²SCAN", "starting_structure": "a calculated one from the Alexandria database"}, "ground_state": {"method": "r²SCAN", "program": "dft", "energy_above_hull_meV_per_atom": 112, "magnetic_order": "none"}, "notes_on_the_results": {"notes": ["The free electrons' plasma energy is 9.97 eV (10.3 across c and 9.3 along c). With the transitions between bands, the lowest plasmon lies at 13.99 eV, where the mean ε₁ rises through zero and ε₂, with the free electrons' part, is 0.04.", "The mean ε₂ of the transitions between bands is already over 1 at 0.3 eV, the lowest energy that is looked at, so no onset is given. A clear window, in which it stays under 1 just above the plasmon, is looked for only where the plasmon lies under 5 eV.", "At 633 nm, depending on the polarisation, it reflects 94% across c and 91% along c, a contrast of 3 points.", "The absorption of a small sphere of it in water has no strong, clear peak between 0.5 and 5 eV, but rises to 21 μm² per μm³ by 5 eV. The sphere's plasmon needs ε₁ near −3.5 and a small ε₂."]}, "run_times": {"this_property": ["r²SCAN single point with independent-particle optics (12 atoms, 288 k-points, 133 bands, k·p interpolation between the k-points): 2.7 min on 4 vCPUs (AMD EPYC)."]}}